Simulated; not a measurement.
{"material": "amorphous SiO₂/largely crystalline HfO₂ with an oxide layer of 75% Sm and 25% Ta", "family": "dipole layers between amorphous silica and largely crystalline hafnia", "design": {"dopant": "Sm", "codopant": "Ta", "share": 25}, "added_cations_1e14_per_cm2": {"Sm": 5.44, "Ta": 1.81}, "method": "Learned potentials made this structure. NEP89 quenched the two films, and PET-MAD relaxed them, and then, with every mass set to 25 u, melted the middle of the stack at 5000 K, held it at 3200 K for 4.5 ps, cooled it to 1400 K in 9 ps and then to 100 K, and relaxed it. r²SCAN in our DFT code at 500 eV (PAW, Γ point, dipole correction) then relaxed it for up to 12 steps, towards 0.12 eV/Å. Atoms tagged 0 stayed where the potentials put them, and those tagged 2 moved as one body. The undoped stacks' and crystalline oxides' values were calculated beforehand in our DFT code, with the same PAW files. A threshold shift is the vacuum step of a blank, which is the same stack with a layer of HfO₂, less this stack's. The learned potential is poor for open 4f shells, so it melted Y in place of Sm, and only the DFT relaxation tells the two apart. There Sm is trivalent, with its 4f electrons held in the core, so their levels are left out of the gap.", "check_against_measurements": "This method missed its check: for six elements, differences between mean shifts were 0.32 V off, where 0.25 was allowed and predicting no change gives 0.44. That supports a large change's direction, and not its size. The other quantities are unchecked. No measured shift was compared for Sm.", "limits": "There is no silicon channel, gate metal or fixed charge, and the layer was put at the interface by hand. The potentials have no explicit long-range electrostatics. PET-MAD's energies favour large dipoles more than r²SCAN's do, so it probably exaggerates differences between layers. The slab's free faces can set its gap. The melt's height is fixed by an assumed volume for each oxide, which the added thickness mostly repeats.", "note": "This is one small glass. Its step scatters from glass to glass by 0.6 to 1.2 V, depending on the layer, so only the mean of many is a prediction. A state's shares are as our DFT code divides it among the atoms, and another division would give other shares.", "caution": "Some of these results are doubtful; see the notes after them.", "zero_of_the_shifts": "The blank only adds HfO₂ to HfO₂, which should shift nothing, yet its vacuum step lies 0.26 ± 0.05 V from that of the stack with no layer, for an unknown cause. So the zero of these shifts is unsure by about that much, and those from the blank were mostly more negative than the measured ones.", "threshold_shift_of_all_cells_V": {"mean": -0.351, "standard_error": 0.07, "cells": 128, "mean_from_the_stack_with_no_layer": -0.087}, "r2SCAN": {"vacuum_step_hafnia_less_silica_eV": -0.867, "slab_gap_eV": 4.092, "highest_filled_state_shares": {"Si": 0.02, "O": 0.93, "Hf": 0.0, "Sm": 0.05, "Ta": 0.0}, "lowest_empty_state_shares": {"Si": 0.01, "O": 0.43, "Hf": 0.42, "Sm": 0.04, "Ta": 0.1}, "threshold_shift_V": -1.154, "largest_force_left_eV_per_angstrom": 0.089, "dopants": {"Sm": {"effective_coordination_number": 4.99, "oxygen_bond_angstrom": 2.296, "share_of_its_oxygens_on_Si": 0.3, "share_of_its_oxygens_on_Hf": 0.67}, "Ta": {"effective_coordination_number": 4.49, "oxygen_bond_angstrom": 1.901, "share_of_its_oxygens_on_Si": 0.5, "share_of_its_oxygens_on_Hf": 0.3}}, "Si_O_Si_bridges": 41, "oxygens_on_one_Si": 14, "O_O_bonds": 0}, "structure_from_the_learned_potentials": {"cell_angstrom": [10.5, 10.5, 29.0], "elements": "Si O O Si O O Si O O O O O O O O O O O Si Si O Si O O O O Si Si O O Si O O Si Si O Si O Si Si O O O O Si Si O O O O O O O Si Si O O O Si Si Si O O Si O O O Si O O O Si O Hf Hf O Hf O O O Hf O O Hf O O O O O O Hf Hf Hf O O O O Hf O Hf Hf O O Hf Hf O O Hf O Hf Hf O Hf O Hf O Hf O O O O O Hf O O Hf O O O Hf O O O O O O O O O O O Hf O Hf Sm O O O O O O O Ta O O O O O Ta Sm Sm O Sm Sm O Sm", "tags": "1101100101110010011011110110010001000101000001111001001000110110100010101112221221122122211212112222111212211222211211112211221211212112212211121111111111111111111111", "positions_angstrom": [[5.306, 9.463, 10.829], [5.03, 7.859, 11.01], [6.627, 9.704, 5.228], [0.654, 2.709, 13.936], [8.197, 8.054, 12.543], [6.718, 4.893, 7.422], [4.509, 2.993, 8.135], [5.854, 2.953, 9.011], [7.6, 8.615, 7.52], [1.318, 1.27, 13.544], [4.086, 5.67, 11.979], [6.643, 9.553, 9.924], [5.556, 5.339, 5.085], [1.045, 4.351, 5.745], [4.14, 9.956, 9.771], [8.348, 3.036, 8.085], [1.243, 9.675, 5.359], [7.621, 4.479, 10.06], [5.091, 5.633, 13.364], [0.204, 8.68, 6.135], [2.491, 7.779, 11.918], [0.919, 10.215, 13.937], [1.906, 3.835, 13.705], [1.233, 9.196, 10.117], [4.457, 6.346, 7.204], [4.184, 2.321, 12.767], [3.695, 7.021, 11.122], [7.862, 9.688, 6.305], [9.864, 2.401, 6.048], [1.882, 2.408, 10.474], [4.021, 10.445, 8.244], [7.293, 3.114, 5.637], [2.915, 6.08, 5.112], [0.656, 2.328, 9.478], [3.371, 5.82, 8.267], [4.822, 3.277, 6.555], [7.117, 3.914, 8.666], [0.379, 0.848, 8.902], [1.555, 5.878, 6.001], [8.804, 7.038, 11.427], [3.652, 4.265, 8.684], [3.831, 10.454, 5.124], [1.917, 5.953, 7.582], [3.85, 1.557, 8.334], [6.113, 4.17, 6.083], [2.705, 4.499, 15.0], [8.085, 7.315, 9.966], [4.463, 0.753, 15.233], [5.243, 10.059, 12.319], [1.891, 1.73, 5.977], [5.171, 9.845, 7.263], [5.62, 7.122, 13.676], [8.015, 0.734, 6.793], [0.844, 2.901, 6.482], [1.02, 8.4, 11.489], [9.223, 9.119, 5.627], [2.683, 10.059, 7.409], [0.941, 3.118, 8.095], [0.151, 9.791, 9.079], [7.827, 8.736, 9.182], [2.395, 0.167, 5.922], [3.966, 5.316, 14.51], [10.426, 7.243, 11.28], [8.362, 2.306, 6.614], [3.212, 6.575, 9.669], [4.749, 7.971, 5.205], [0.517, 7.113, 5.744], [4.431, 6.442, 5.59], [9.127, 9.622, 9.556], [0.293, 8.938, 7.742], [9.882, 2.944, 10.286], [5.069, 9.499, 5.664], [7.536, 2.399, 12.055], [0.685, 9.296, 19.651], [7.001, 4.334, 16.883], [3.659, 9.2, 22.096], [4.776, 7.452, 22.385], [6.141, 0.449, 23.857], [5.003, 9.195, 18.022], [3.657, 5.706, 22.096], [4.774, 0.451, 22.382], [3.816, 7.793, 16.012], [8.682, 5.563, 12.089], [7.44, 9.195, 23.486], [3.659, 2.203, 22.094], [5.018, 4.051, 20.304], [8.909, 5.698, 22.097], [6.185, 2.195, 21.899], [8.584, 0.445, 23.907], [8.223, 5.975, 19.18], [8.756, 6.909, 17.204], [2.191, 9.199, 23.489], [0.522, 4.261, 17.1], [3.335, 3.953, 23.909], [3.142, 3.314, 16.027], [9.778, 3.862, 20.344], [8.584, 3.944, 23.906], [4.774, 3.954, 22.382], [8.589, 7.447, 23.913], [7.436, 2.194, 23.483], [3.976, 9.11, 19.678], [7.077, 0.926, 19.446], [5.336, 1.471, 17.628], [2.188, 2.201, 23.484], [6.221, 5.608, 19.778], [0.892, 3.952, 23.858], [8.91, 9.195, 22.096], [0.045, 0.746, 16.726], [2.178, 0.555, 16.896], [10.028, 7.447, 22.388], [10.024, 3.946, 22.383], [0.939, 9.19, 21.905], [7.439, 5.696, 23.486], [1.669, 5.426, 15.841], [5.553, 7.576, 16.911], [3.34, 7.454, 23.915], [1.652, 2.001, 19.771], [10.254, 7.608, 20.294], [0.153, 6.471, 17.778], [2.242, 0.103, 19.859], [6.187, 9.193, 21.901], [6.147, 7.447, 23.859], [5.426, 2.134, 19.578], [0.428, 2.308, 18.173], [6.142, 3.95, 23.857], [2.188, 5.702, 23.488], [1.293, 4.546, 18.907], [0.935, 2.195, 21.901], [9.262, 7.641, 15.435], [7.565, 7.686, 14.356], [6.186, 5.697, 21.9], [8.716, 1.157, 17.294], [0.937, 5.695, 21.903], [3.339, 2.333, 18.781], [7.103, 6.274, 15.932], [3.334, 0.453, 23.907], [8.908, 2.194, 22.093], [0.116, 9.422, 17.699], [0.897, 7.446, 23.864], [0.893, 0.451, 23.858], [10.234, 0.58, 20.184], [10.327, 5.682, 19.747], [4.698, 0.398, 20.324], [10.024, 0.446, 22.383], [1.712, 7.942, 16.625], [5.567, 5.741, 17.848], [6.949, 3.57, 18.761], [6.385, 8.969, 15.383], [0.391, 2.714, 15.566], [4.964, 7.345, 20.192], [6.508, 3.019, 15.66], [10.195, 10.411, 14.972], [8.686, 3.686, 11.525], [9.962, 3.235, 13.032], [2.088, 9.324, 14.643], [0.498, 9.428, 12.6], [7.44, 8.27, 17.762], [9.039, 4.621, 16.929], [3.676, 1.612, 16.7], [6.94, 10.437, 17.511], [4.331, 9.256, 14.213], [2.322, 8.269, 18.814], [3.128, 3.525, 11.658], [6.024, 2.295, 13.624], [6.133, 4.478, 13.228], [8.782, 2.141, 19.358]]}, "structure_after_r2SCAN": {"cell_angstrom": [10.5, 10.5, 29.0], "elements": "Si O O Si O O Si O O O O O O O O O O O Si Si O Si O O O O Si Si O O Si O O Si Si O Si O Si Si O O O O Si Si O O O O O O O Si Si O O O Si Si Si O O Si O O O Si O O O Si O Hf Hf O Hf O O O Hf O O Hf O O O O O O Hf Hf Hf O O O O Hf O Hf Hf O O Hf Hf O O Hf O Hf Hf O Hf O Hf O Hf O O O O O Hf O O Hf O O O Hf O O O O O O O O O O O Hf O Hf Sm O O O O O O O Ta O O O O O Ta Sm Sm O Sm Sm O Sm", "tags": "1101100101110010011011110110010001000101000001111001001000110110100010101112221221122122211212112222111212211222211211112211221211212112212211121111111111111111111111", "positions_angstrom": [[5.343, 9.556, 10.822], [4.968, 8.0, 11.189], [6.627, 9.704, 5.228], [0.654, 2.76, 13.884], [8.24, 8.132, 12.494], [6.718, 4.893, 7.422], [4.509, 2.993, 8.135], [5.85, 2.957, 9.012], [7.6, 8.615, 7.52], [1.257, 1.313, 13.44], [4.051, 5.734, 11.962], [6.63, 9.535, 9.865], [5.556, 5.339, 5.085], [1.045, 4.351, 5.745], [4.146, 9.978, 9.775], [8.348, 3.036, 8.085], [1.243, 9.675, 5.359], [7.605, 4.511, 10.049], [5.156, 5.526, 13.245], [0.204, 8.68, 6.135], [2.427, 7.82, 11.868], [0.874, 10.26, 13.836], [1.936, 3.842, 13.65], [1.24, 9.301, 10.075], [4.457, 6.346, 7.204], [4.105, 2.218, 12.583], [3.676, 7.084, 11.126], [7.862, 9.688, 6.305], [9.864, 2.401, 6.048], [1.829, 2.19, 10.418], [4.021, 10.445, 8.244], [7.293, 3.114, 5.637], [2.915, 6.08, 5.112], [0.589, 2.313, 9.452], [3.371, 5.82, 8.267], [4.822, 3.277, 6.555], [7.117, 3.914, 8.666], [0.148, 0.892, 8.825], [1.555, 5.878, 6.001], [8.791, 7.071, 11.395], [3.652, 4.265, 8.684], [3.831, 10.454, 5.124], [1.917, 5.953, 7.582], [3.85, 1.557, 8.334], [6.113, 4.17, 6.083], [2.76, 4.474, 14.942], [8.021, 7.276, 9.949], [4.481, 0.702, 15.122], [5.42, 10.265, 12.256], [1.891, 1.73, 5.977], [5.171, 9.845, 7.263], [5.766, 6.968, 13.606], [8.015, 0.734, 6.793], [0.844, 2.901, 6.482], [0.972, 8.455, 11.414], [9.223, 9.119, 5.627], [2.683, 10.059, 7.409], [0.941, 3.118, 8.095], [0.103, 9.82, 9.054], [7.815, 8.699, 9.169], [2.395, 0.167, 5.922], [4.095, 5.173, 14.451], [10.409, 7.275, 11.161], [8.362, 2.306, 6.614], [3.298, 6.641, 9.638], [4.749, 7.971, 5.205], [0.517, 7.113, 5.744], [4.431, 6.442, 5.59], [9.121, 9.542, 9.587], [0.293, 8.938, 7.742], [9.936, 3.111, 10.28], [5.069, 9.499, 5.664], [7.647, 2.3, 11.912], [0.691, 9.319, 19.585], [6.971, 4.259, 16.766], [3.68, 9.211, 22.014], [4.797, 7.463, 22.303], [6.162, 0.46, 23.775], [4.962, 9.11, 17.901], [3.678, 5.716, 22.015], [4.795, 0.462, 22.3], [3.825, 7.741, 15.851], [8.647, 5.629, 12.122], [7.46, 9.205, 23.404], [3.68, 2.214, 22.013], [5.018, 4.055, 20.224], [8.93, 5.709, 22.015], [6.206, 2.206, 21.817], [8.605, 0.456, 23.826], [8.237, 5.926, 19.138], [8.733, 6.771, 17.177], [2.212, 9.21, 23.408], [0.571, 4.248, 17.048], [3.356, 3.964, 23.827], [3.116, 3.281, 15.989], [9.878, 3.887, 20.282], [8.604, 3.954, 23.825], [4.794, 3.964, 22.301], [8.609, 7.458, 23.832], [7.457, 2.205, 23.401], [3.975, 9.1, 19.581], [7.072, 0.902, 19.38], [5.338, 1.4, 17.555], [2.209, 2.212, 23.403], [6.205, 5.608, 19.68], [0.913, 3.962, 23.777], [8.931, 9.205, 22.014], [0.063, 0.765, 16.652], [2.211, 0.523, 16.783], [10.049, 7.457, 22.306], [10.045, 3.957, 22.302], [0.96, 9.2, 21.824], [7.46, 5.706, 23.404], [1.733, 5.424, 15.77], [5.553, 7.511, 16.778], [3.361, 7.464, 23.834], [1.681, 2.031, 19.702], [10.264, 7.62, 20.207], [0.162, 6.379, 17.707], [2.255, 0.124, 19.776], [6.208, 9.204, 21.82], [6.168, 7.458, 23.777], [5.412, 2.118, 19.486], [0.487, 2.3, 18.084], [6.163, 3.96, 23.775], [2.209, 5.712, 23.407], [1.378, 4.513, 18.854], [0.956, 2.206, 21.819], [9.322, 7.577, 15.436], [7.656, 7.612, 14.297], [6.207, 5.707, 21.819], [8.735, 1.225, 17.152], [0.957, 5.706, 21.821], [3.362, 2.321, 18.691], [7.153, 6.174, 15.838], [3.355, 0.463, 23.825], [8.929, 2.205, 22.011], [0.089, 9.471, 17.646], [0.918, 7.457, 23.782], [0.914, 0.462, 23.776], [10.258, 0.592, 20.12], [10.433, 5.689, 19.701], [4.706, 0.377, 20.235], [10.045, 0.456, 22.302], [1.649, 7.937, 16.488], [5.567, 5.7, 17.735], [6.888, 3.546, 18.651], [6.431, 8.875, 15.283], [0.407, 2.728, 15.505], [4.963, 7.339, 20.112], [6.356, 3.011, 15.531], [10.175, 10.428, 14.9], [8.668, 3.726, 11.519], [9.946, 3.337, 13.032], [2.06, 9.365, 14.501], [0.414, 9.471, 12.514], [7.399, 8.132, 17.7], [9.044, 4.513, 16.902], [3.712, 1.573, 16.599], [6.995, 10.359, 17.416], [4.327, 9.185, 14.056], [2.301, 8.273, 18.747], [3.096, 3.522, 11.469], [6.002, 2.057, 13.444], [6.111, 4.331, 12.913], [8.788, 2.203, 19.26]]}, "notes_on_the_results": {"known_limit": "Where our DFT code holds a lanthanide's 4f shell in the core, it uses pslibrary's PAW files with an added f projector. That projector was set by agreement with VASP, so a repeat in VASP isn't wholly independent. "}, "run_times": ["melt and quench of 2 cells with the learned potential PET-MAD, 64 runs (166 atoms): 3,091 to 5,809 s each on 4 vCPUs (AMD EPYC, Intel Xeon).", "r²SCAN relaxation in our DFT code, 128 runs (166 atoms): 147 to 1,119 s each on 16 vCPUs (AMD EPYC, Intel Xeon).", "HSE06 single point in our DFT code, 4 runs (166 atoms): 480 to 665 s each on 16 vCPUs (AMD EPYC)."]}